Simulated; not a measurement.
{"formula": "CaPb3S4", "space_group": "Cmmm", "property": "refractive index and optical absorption", "method": {"name": "r²SCAN+rVV10 by independent particles, moved to HSE06's gap, without excitons, local fields, phonons or spin–orbit coupling", "program": "dft", "known_error": "In our test on PbTe, whose gap spin–orbit coupling nearly closes, this method falsely made it a solar cell of 28% efficiency."}, "notes": ["If p, d or f levels of Pb form a band edge, spin–orbit coupling mixes them, which can shrink the spread between polarisations.", "The onsets share the error of HSE06's gap. In our tests on 56 compounds of Tl, Pb or Bi, HSE06 without spin–orbit coupling missed the measured gap by 0.5 eV on average, and was usually too wide.", "The remaining notes are on the crystal's structure and ground state.", "The ground state's two gaps alone don't show whether spin–orbit coupling has inverted the bands.", "Without spin–orbit coupling, the gap in r²SCAN+rVV10 of a compound of Pb, Bi or Po can be far wider than the real one, as it is in PbTe and Bi₂Te₃.", "With spin–orbit coupling a gap in r²SCAN+rVV10 is usually too narrow, unless the bands are inverted, so it needn't be nearer the real one than the gap without."], "caution": "Some of these results are doubtful; see the notes after them.", "structure": {"cell": {"a": 8.346, "b": 11.77, "c": 4.151}, "sites": [["Ca", "2a", 0, 0, 0], ["Pb", "2b", 0.5, 0, 0], ["Pb", "4f", 0.25, 0.25, 0.5], ["S", "4h", 0.2391, 0, 0.5], ["S", "4i", 0, 0.2441, 0]], "relaxed_in": "r²SCAN+rVV10", "starting_structure": "a calculated one from the Alexandria database"}, "values": {"refractive_index_at_long_wavelengths": 3.2, "electronic_permittivity": 10.3, "refractive_index_at_589_nm": 3.73, "refractive_index_at_589_nm_by_polarisation": {"along a": 3.78, "along b": 3.66, "along c": 3.75}, "birefringence_at_long_wavelengths": 0.046, "birefringence_at_589_nm": 0.114, "abbe_number": null, "onset_of_direct_absorption_at_1_per_μm_eV": 1.35, "onset_above_band_gap_eV": 0.33, "onset_of_direct_absorption_at_10_per_μm_eV": 2.34, "direct_absorption_at_589_nm_per_μm": 6.6, "efficiency_of_an_ideal_solar_cell_0.5_μm_thick_by_direct_absorption_percent": 24.8}, "ground_state": {"method": "r²SCAN+rVV10", "program": "dft", "energy_above_hull_meV_per_atom": 15, "magnetic_order": "none"}, "notes_on_the_results": {"notes": ["Spin–orbit coupling takes much of HSE06's gap, so this spectrum, which lacks it, may be far from the real one.", "Every transition is moved up by 0.20 eV, which makes the least direct gap 1.06 eV, as in HSE06. The band gap in HSE06 is 1.02 eV, and without phonons nothing is absorbed between the two.", "The transition across r²SCAN+rVV10's least direct gap, at Γ, is allowed: its Kane energy 2|p|²/m is 1.34 eV, as a mean over polarisations (4.0 along a, 0.00 along b and 0.00 along c).", "Some polarisation reaches 1 per μm at 1.20 eV, and at 1.42 eV all of them do, a spread of 0.21 eV. By axis, it is first reached at 1.20 eV along a, 1.42 eV along b and 1.21 eV along c.", "Up to 8 eV, the mean ε₂, smoothed by 0.1 eV, has a peak of 20 at 4.1 eV.", "Light of 589 nm lies above the direct gap, so the index there is the real part of a complex one, which we haven't tested and which can change fast with the wavelength. The mean index rises by 0.3437 from 656 to 486 nm, for an Abbe number of 8.0, which doesn't count, since the crystal absorbs at or near those wavelengths.", "Sunlight (AM1.5G) offers 47.4 mA/cm² above the band gap of 1.02 eV, of which a film 500 nm thick on a mirror, with no reflection at its front, absorbs 37.4. With only the radiative loss of a perfect absorber with that gap, a film's efficiency would be 24.8%.", "Spin–orbit coupling, which is left out, narrows the least direct gap by 0.66 eV, and may move the onsets by as much. The absorption at 589 nm could then be much stronger. A solar cell's efficiency could be far from this one.", "Spin–orbit coupling may invert these bands, which would make this spectrum's edge false."]}, "run_times": {"this_property": ["HSE06 single point with band energies (8 atoms, 105 k-points, bands at 1 k-point): 30 s on 16 vCPUs (Intel Xeon).", "r²SCAN+rVV10 single point with independent-particle optics (8 atoms, 144 k-points, 72-point k-mesh for the optics, 81 bands, k·p interpolation between the k-points): 41 s on 4 vCPUs (Intel Xeon).", "r²SCAN+rVV10 single point with independent-particle optics (8 atoms, 144 k-points, 1 k-point for the optics, 18 empty bands): 21 s on 4 vCPUs (Intel Xeon).", "Together these used 12 vCPU-minutes."]}}